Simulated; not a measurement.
{"formula": "AgCuHgSiS4", "space_group": "I-4", "property": "point defect", "of": {"defect": "Hg vacancy"}, "method": {"name": "r²SCAN supercell at one k-point, searched from several starting structures in PBEsol, corrected for its size, and set against HSE06's band edges", "program": "VASP 6.6.1, with our DFT code for the band edges and the permittivity, and pydefect 0.10.1 for the correction", "known_error": "This sort of defect wasn't checked systematically, but donors' levels deeper than 0.1 eV were 0.4 eV from measured ones on average, and anion vacancies' 0.6 eV; formation energies were 0.5 eV off for Schottky and Frenkel pairs, nearly all in halides, and a like calculation of neutral oxygen vacancies was 0.8 eV off."}, "notes": ["Charges from +2 to −2 were calculated, in a supercell of 48 atoms whose images lie 10.3 Å apart. There, at one mean-value k-point, away from Γ, VASP relaxed 20 defect structures with PBEsol, and then, with r²SCAN, the best at each charge that the defect held. A relaxation stops, often at its first step in the second functional, once it is predicted to gain under 4 meV more in the first or 8 meV in the second, and that gain is counted. One that runs out of steps may have up to 50 meV left. The size correction (after Kumagai and Oba) uses a static permittivity of 10.4 to 15.5 by axis.", "Only the nearest neighbours are listed, so longer bonds may be left out.", "The remaining notes are on the crystal's structure and ground state.", "r²SCAN puts Cu's and Ag's filled d levels too high, so such a compound's gap is typically 0.6 to 1.1 eV too narrow, and can close."], "caution": "Some of these results are doubtful; see the notes after them.", "structure": {"cell": {"a": 5.574, "c": 10.657}, "sites": [["Ag", "2a", 0, 0, 0], ["Cu", "2b", 0, 0, 0.5], ["Hg", "2c", 0, 0.5, 0.25], ["Si", "2d", 0, 0.5, 0.75], ["S", "8g", 0.197, 0.2662, 0.6277]], "relaxed_in": "r²SCAN", "starting_structure": "a calculated one from the Open Quantum Materials Database"}, "values": {"host_band_gap_eV": 1.46, "stable_charges": [2, -1, -2], "further_charges_may_be_stable": true, "transition_levels": [{"charges": "+2/-1", "above_valence_band_eV": 0.08, "below_conduction_band_eV": 1.39}, {"charges": "-1/-2", "above_valence_band_eV": 0.34, "below_conduction_band_eV": 1.12}], "formation_energy_with_fermi_level_at_valence_band_top_eV": {"+2": 2.1, "+1": 2.36, "0": 2.3, "-1": 2.33, "-2": 2.67}, "formation_energy_with_fermi_level_in_mid_gap_eV": 1.21, "growth_for_these_energies": {"favours_the_defect": "most", "chemical_potentials_from_elements_at_0_K_eV": {"Hg": -0.04}, "in_equilibrium_with": ["the phases into which the crystal would decompose, in its place", "solid Cu₂HgSiS₄ from the Materials Project", "solid HgS from the Materials Project", "solid SiS₂ from the Materials Project", "solid Cu₃SiS₄ from Alexandria"]}, "opposite_growth": {"chemical_potentials_from_elements_at_0_K_eV": {"Hg": 0.0}, "in_equilibrium_with": ["the phases into which the crystal would decompose, in its place", "elemental Hg"], "adds_to_formation_energy_eV": 0.04}, "unpaired_electrons": {"+2": 0, "-1": 1, "-2": 0}}, "ground_state": {"method": "r²SCAN", "program": "our DFT code", "energy_above_hull_meV_per_atom": 7, "magnetic_order": "none"}, "notes_on_the_results": {"notes": ["Aligned by the mean electrostatic potential, HSE06's valence-band top lies 0.65 eV below r²SCAN's, and its conduction-band bottom 0.20 eV above r²SCAN's, whose gap is 0.62 eV with the supercell's settings. These values leave out spin–orbit coupling, which narrows the ground state's gap by 0.03 eV. Unless it is said below, a deep level stays put while those edges move, so its depth changes by that edge's shift.", "The level (+2/−1) takes more than one electron at once (negative U), and there the charge +1 lies 0.18 eV higher and 0 lies 0.05 eV higher. At a charge of −1 the hole has a wide orbital made of the band's own states, so that hole's energy is counted from the valence-band top, and moves with it from r²SCAN to HSE06.", "At a charge of −2, its 4 nearest S (at first 2.60 Å away) move about 0.1 Å inwards. At a charge of −1, with one unpaired electron and 44% of the atoms' spin on five Cu, its 4 nearest S (at first 2.60 Å away) move about 0.15 Å inwards. At a charge of +2, one S atom nearby moves 3.2 Å, into the empty site, and then has 2 S at 2.06 to 2.47 Å.", "At a charge of 0 it or the atoms near it can rearrange, but the best such structure that was found misses being stable by 0.05 eV where it comes nearest: one S atom nearby moves 1.2 Å towards the site, and then has 1 S at 2.15 Å, 1 Si at 2.27 Å and 1 Ag at 2.56 Å, while one other S atom moves 0.8 Å towards the site.", "These energies put the crystal 7 meV per atom above its competing phases of other formulas, which is within the functional's error, so it is taken as level with them, which narrows the chemical potentials' range or fixes them.", "The following capture's numbers are only for information, and aren't settled, since a carrier has a wide orbital, which so small a cell confines. At a charge of −1 the defect can capture an electron from the conduction-band bottom, which frees 1.12 eV. The atoms then move, by 1.2 amu^½ Å in mass-weighted distance, and give 0.10 eV to phonons, so the emission peaks at 1.02 eV. Of that relaxation, 0.09 eV is the correction for the cell's size, mostly for the ions' polarisation beyond it. The motion and its forces are only those within the cell. They relax too little within the cell for the phonons' energy to be told from noise, but by a classical estimate the band is 0.17 eV wide at half its height at 300 K. As it came, that energy is 34 meV, for a Huang–Rhys factor of 3.0, which is only for information. The two states' parabolas cross 2.5 eV up, which is the classical barrier to capture without light. Any error in HSE06's gap passes into these energies.", "At a charge of 0 at least one starting structure didn't settle, or rearranged the whole cell, and is left out. At a charge of 0 or above, the vacancy's holes can bond the anions around it in many ways. So further starting structures brought those anions together, or moved one towards the empty site. The most promising new structures, if any, were also relaxed in r²SCAN, and count where it finds them clearly lower. A still lower one isn't ruled out. That near the valence-band top, and at so high a charge, (+2/−1) may not lie in the gap at all, given the error of the correction for the cell's size.", "With the Fermi level at the conduction-band bottom, Ag on Hg's site and a distant vacancy of Ag together cost 0.6 eV less, so there this vacancy may turn into such a pair.", "With the Fermi level less than 0.13 eV below the conduction-band bottom its energy is below zero, so it would form until it had pushed the Fermi level back."]}, "run_times": {"this_property": ["Our DFT code, r²SCAN single point (8 atoms, 4×4×4 k-mesh): 6 s on 4 vCPUs (AMD EPYC).", "Our DFT code, HSE06 single point with band energies (8 atoms, 5×5×5 k-mesh, bands at 2 k-points): 60 s on 16 vCPUs (AMD EPYC).", "Our DFT code, r²SCAN single point with band energies (8 atoms, 128 k-points, bands at 4 k-points): 11 s on 4 vCPUs (AMD EPYC).", "Our DFT code, r²SCAN DFPT Γ-point phonons, permittivity and Born charges with their ground state (8 atoms, 245 k-points, 980-point k-mesh for the density and further k-points of its own for the field's response): 62 s on 16 vCPUs (AMD EPYC).", "pydefect, finite-size charge corrections, 20 runs: 2 to 3 s each on 4 vCPUs, summing to 44 s.", "Its runs, timed or not, include those on the perfect crystal, and any on an element, but not those behind its hull of competing phases."]}}